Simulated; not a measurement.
{"formula": "C11H11ClN2O6S", "space_group": "P-1", "property": "relaxed structure and formation energy", "method": {"name": "r²SCAN+rVV10", "program": "dft", "known_error": "On molecular and organic crystals with hydrogen in our tests, none with a Hubbard U, it put 14 formation energies 0.1 eV per atom below their measured enthalpies, and made volumes 5% too small, on average. Its competing phases and elements may have used any of our builds. Put on one zero, their energies agreed within 0.13 meV per atom in nine of ten, but about one magnetic run in fifty ended in another state."}, "notes": ["The hull is built from a list of measured and predicted phases of these elements, in the same method. Most of those were relaxed by a learned potential and then loosely by DFT, which in a few left the potential's cell as it was.", "The formation energy leaves out zero-point energy, which matters with so much hydrogen, and in our tests those of compounds rich in N–H bonds lay 0.06 to 0.19 eV per atom below their measured enthalpies.", "The cohesive energy is relative to free atoms, and not to free molecules.", "An organic compound can lie far above the hull and still keep, since its bonds change only over high barriers.", "The groups are judged by their atoms' distances, and leave out bonds to metals.", "A label such as C1 counts that element's sites, in the structure's order.", "The formation energy is relative to graphite, H₂ molecules, O₂ molecules, N₂ molecules, orthorhombic S₈ and Cl₂ molecules.", "Our list of phases has no other structure of this formula, so none was compared.", "In a crystal of molecules, the gap in r²SCAN+rVV10 was typically 35 to 45% narrower than by G₀W₀ in our tests."], "caution": "Some of these results are doubtful; see the notes after them.", "values": {"formation_energy_eV_per_atom": -0.175, "energy_above_hull_meV_per_atom": 489, "cohesive_energy_eV_per_atom": 4.6, "band_gap_eV": 3.45, "gap_is_direct": false, "least_direct_gap_eV": 3.56, "density_g_per_cm3": 1.79, "volume_Å3_per_atom": 9.69, "magnetic_order": "none", "covalent_groups_of_non_metals_per_formula_unit": {"C11H11N2O2S": 1, "ClO4": 1}, "dimensions_of_bonding": 0, "is_polar": false, "nearest_neighbours_Å": {"H–N": 1.02, "C–H": 1.08, "C–N": 1.35, "C–C": 1.37, "O–Cl": 1.44, "O–S": 1.44}, "neighbours": {"C1, C2, C3, C5, C7, C9, C10 and C11": "1 H at 1.08 Å and 2 C at 1.37 to 1.40 Å (C–C–C 118 to 121°)", "C4": "2 N at 1.35 and 1.37 Å and 1 C at 1.39 Å", "C6": "2 C at 1.39 Å (122° apart) and 1 S at 1.75 Å", "C8": "1 H at 1.08 Å, 1 N at 1.35 Å and 1 C at 1.37 Å (N–C–C 120°)", "H1, H3, H4, H5, H6, H7, H8, H10 and H11": "1 C at 1.08 Å", "H2 and H9": "1 N at 1.02 to 1.03 Å, facing 1 O at 1.80 to 1.88 Å (N–H···O 135 to 173°)", "O1 and O6": "1 S at 1.44 Å", "O2, O3, O4 and O5": "1 Cl at 1.44 to 1.47 Å", "N1": "1 H at 1.02 Å and 2 C at 1.35 Å (C–N–C 123°)", "N2": "1 H at 1.03 Å, 1 C at 1.37 Å and 1 S at 1.66 Å (C–N–S 130°)", "S": "2 O at 1.44 Å (119° apart), 1 N at 1.66 Å and 1 C at 1.75 Å", "Cl": "4 O (1 at 1.44, 2 at 1.45 and 1 at 1.47 Å)"}, "lowest_mixture_of_other_formulas": [{"formula": "NH4HCO3", "space_group": "Pccn", "share_of_atoms": 0.312, "formation_energy_eV_per_atom": -0.965, "structure_is_from": "the Materials Project"}, {"formula": "C", "share_of_atoms": 0.281}, {"formula": "NH4Cl", "space_group": "P-43m", "share_of_atoms": 0.188, "formation_energy_eV_per_atom": -0.706, "structure_is_from": "the Materials Project"}, {"formula": "CO2", "space_group": "Pa-3", "share_of_atoms": 0.094, "formation_energy_eV_per_atom": -1.384, "structure_is_from": "the Materials Project"}, {"formula": "H2O", "space_group": "R-3", "share_of_atoms": 0.094, "formation_energy_eV_per_atom": -1.067, "structure_is_from": "the Materials Project"}, {"formula": "S", "share_of_atoms": 0.031}], "energy_above_that_mixture_meV_per_atom": 489}, "structure": {"cell": {"a": 5.465, "b": 7.503, "c": 15.888, "alpha": 81.82, "beta": 80.71, "gamma": 76.01}, "sites": [["C", "2i", -0.0288, 0.2358, 0.4663], ["C", "2i", 0.0896, 0.6897, 0.0684], ["C", "2i", 0.0861, 0.9199, 0.1603], ["C", "2i", 0.154, 0.7555, 0.6718], ["C", "2i", 0.1756, 0.8164, 0.5844], ["C", "2i", 0.1478, 0.9845, 0.8643], ["C", "2i", 0.1451, 0.2138, 0.9549], ["C", "2i", 0.1538, 0.4069, 0.3451], ["C", "2i", 0.141, 0.3477, 0.431], ["C", "2i", 0.2034, 0.755, 0.1263], ["C", "2i", 0.2664, 0.0502, 0.9207], ["H", "2i", -0.0475, 0.1913, 0.5345], ["H", "2i", 0.0188, 0.3998, 0.2324], ["H", "2i", 0.1838, 0.5616, 0.0419], ["H", "2i", 0.1752, 0.9705, 0.2056], ["H", "2i", 0.2328, 0.2656, 1], ["H", "2i", 0.3086, 0.9024, 0.5584], ["H", "2i", 0.273, 0.4979, 0.3121], ["H", "2i", 0.2568, 0.3908, 0.4699], ["H", "2i", 0.4155, 0.8908, 0.6941], ["H", "2i", 0.3848, 0.6785, 0.145], ["H", "2i", 0.4503, 0.9733, 0.9369], ["O", "2i", 0.1339, 0.6387, 0.8592], ["O", "2i", 0.1642, 0.212, 0.6525], ["O", "2i", 0.4028, 0.9372, 0.3458], ["O", "2i", 0.4127, 0.3125, 0.7378], ["O", "2i", 0.5145, 0.6306, 0.4132], ["O", "2i", 0.447, 0.2788, 0.1538], ["N", "2i", 0.009, 0.3541, 0.2963], ["N", "2i", 0.3038, 0.8005, 0.7232], ["S", "2i", 0.2936, 0.768, 0.8292], ["Cl", "2i", 0.413, 0.2415, 0.6579]], "relaxed_in": "r²SCAN+rVV10", "before_relaxation": {"source": "a measured one from the Crystallography Open Database", "space_group": "P-1", "cell": {"a": 5.659, "b": 7.6, "c": 16.157, "alpha": 83.21, "beta": 83.7, "gamma": 73.84}, "sites": [["C", "2i", 0.0244, 0.2628, 0.4528], ["C", "2i", 0.1018, 0.6911, 0.0724], ["C", "2i", 0.1069, 0.9321, 0.1556], ["C", "2i", 0.1139, 0.7356, 0.6818], ["C", "2i", 0.1219, 0.7909, 0.5963], ["C", "2i", 0.1287, 0.9749, 0.8676], ["C", "2i", 0.1335, 0.215, 0.9498], ["C", "2i", 0.1774, 0.4261, 0.3343], ["C", "2i", 0.1782, 0.3717, 0.4177], ["C", "2i", 0.2216, 0.7631, 0.1248], ["C", "2i", 0.2513, 0.0472, 0.9194], ["H", "2i", 0.0208, 0.2255, 0.5111], ["H", "2i", 0.036, 0.398, 0.2358], ["H", "2i", 0.1818, 0.5759, 0.0514], ["H", "2i", 0.1874, 0.9828, 0.1915], ["H", "2i", 0.2135, 0.2659, 0.9858], ["H", "2i", 0.2271, 0.8647, 0.5724], ["H", "2i", 0.2775, 0.503, 0.3096], ["H", "2i", 0.2815, 0.4072, 0.4513], ["H", "2i", 0.348, 0.85, 0.7095], ["H", "2i", 0.3823, 0.6969, 0.1397], ["H", "2i", 0.4131, 0.9825, 0.9337], ["O", "2i", 0.1248, 0.6318, 0.8643], ["O", "2i", 0.1888, 0.1954, 0.6465], ["O", "2i", 0.4237, 0.9849, 0.3151], ["O", "2i", 0.432, 0.3209, 0.7197], ["O", "2i", 0.4492, 0.7381, 0.4203], ["O", "2i", 0.474, 0.2927, 0.1489], ["N", "2i", 0.0339, 0.3703, 0.2867], ["N", "2i", 0.2649, 0.7838, 0.7318], ["S", "2i", 0.2719, 0.756, 0.8344], ["Cl", "2i", 0.436, 0.2008, 0.657]]}}, "measured": ["The calculation began from the structure of COD 2222029 (Li et al., Acta Crystallographica E, 2009, doi:10.1107/S1600536809019205)."], "notes_on_the_results": {"notes": ["DFT reaches this structure both by itself and after a learned potential has taken the relaxation's first steps. No distortion of lower symmetry was looked for, except any that an order of spins or orbitals brings, so the crystal may be unstable against one.", "The crystal's relaxation moved far from the starting structure.", "Its volume ends 6% smaller than in the measured structure from which it began. The calculation leaves out thermal and zero-point expansion.", "The strongest bonds, judged by their lengths, form separate C₁₁H₁₁O₂N₂S and ClO₄ groups, and the shortest contact between those is H–O at 1.80 Å. Between atoms other than H it is O–N at 2.83 Å.", "No moments survive from a start with parallel spins.", "The band gap is indirect, from the zone-boundary point k = (0, 0.5, 0) to the zone-boundary point k = (0.5, 0.5, 0). The least direct gap lies at a point near k = (−0.11, 0.44, 0.06). Here k is in the reciprocal axes of the conventional cell."]}, "run_times": {"relaxation_and_ground_state": ["The learned potential PET-MAD, first guess at the structure, which DFT may not use (64 atoms): 62 s on 4 vCPUs (AMD EPYC).", "r²SCAN+rVV10 single point, 2 runs (64 atoms, 18 k-points, spin-polarised): 15 to 30 s each on 16 vCPUs.", "r²SCAN+rVV10 relaxation, 5 runs (64 atoms): from 10 s (18 k-points, 2 steps) to 67 s (18 k-points, 17 steps) on 16 vCPUs, summing to 3.3 min.", "r²SCAN+rVV10 single point with band energies, 2 runs (64 atoms, 18 k-points): 22 s (bands at 61 k-points) and 23 s (bands at 72 k-points) on 16 vCPUs (AMD EPYC).", "Together these used 80 vCPU-minutes."]}}